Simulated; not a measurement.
{"formula": "ReSbOF10", "space_group": "Cmmm", "property": "Bader charges", "method": {"name": "r²SCAN+rVV10, with Bader's analysis of the density", "program": "our DFT code", "known_error": "In our tests on over 100 crystals, our DFT code's and VASP's mean charges of an element differed by 0.01 e in the median, and by about 0.3 e at most, in perchlorates, where our DFT code's match a calculation with all the electrons."}, "notes": ["Sites are numbered by element in the order of the structure's list, and are given only where an element's atoms differ by 0.05 e or more.", "A Bader charge is not an oxidation state: in a salt it's usually smaller, and in an alloy it also counts how the atoms share the space.", "Our own script averages the atoms' charges, and gives any maximum of the density on a bond between two like atoms of a non-metal or metalloid to those atoms.", "The values leave out spin–orbit coupling.", "The remaining notes are on the crystal's structure and ground state.", "In a crystal of molecules, the gap in r²SCAN+rVV10 was typically 35 to 45% narrower than by G₀W₀ in our tests."], "values": {"mean_charges_e": {"Re": 3.38, "Sb": 3.39, "O": -0.56, "F": -0.62}, "charges_of_unlike_sites_e": {"F1": -0.72, "F2": -0.76, "F3": -0.69, "F4": -0.5, "F5": -0.5, "F6": -0.69}, "mean_basin_volumes_Å3": {"Re": 8.4, "Sb": 8.4, "O": 15.0, "F": 15.6}}, "structure": {"cell": {"a": 10.438, "b": 11.473, "c": 6.472}, "sites": [["Re", "4g", 0.2005, 0, 0], ["Sb", "4j", 0, 0.3205, 0.5], ["O", "4g", 0.3587, 0, 0], ["F", "2a", 0, 0, 0], ["F", "2c", 0.5, 0, 0.5], ["F", "4j", 0, 0.1578, 0.5], ["F", "8o", 0.1734, 0, 0.2769], ["F", "8p", 0.171, 0.1557, 0], ["F", "16r", 0.1268, 0.3333, 0.2962]], "relaxed_in": "r²SCAN+rVV10", "starting_structure": "a measured one from the Crystallography Open Database"}, "ground_state": {"method": "r²SCAN+rVV10", "program": "our DFT code", "energy_above_hull_meV_per_atom": 0, "magnetic_order": "none"}, "notes_on_the_results": {"notes": ["The basins leave out 3% of the cell, where the density is under 0.001 electrons per bohr³.", "The remaining notes are on the crystal's structure and ground state.", "Its volume ends 5% smaller than in the measured structure from which it began. The calculation leaves out thermal and zero-point expansion.", "The crystal's relaxation began in space group P2 with 26 atoms in the primitive cell, and ended within 0.03 Å of the higher symmetry of space group Cmmm."]}, "run_times": {"this_property": ["Our DFT code, r²SCAN+rVV10 single point with Bader charges (26 atoms, 96 k-points): 44 s on 16 vCPUs (AMD EPYC)."]}}